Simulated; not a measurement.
{"formula": "C14H12CdN4O5S2", "space_group": "C2/c", "property": "effective masses", "method": {"name": "r²SCAN+rVV10 without spin–orbit coupling or phonons, as the bare bands' conductivity masses, averaged over each edge's carriers at 300 K", "program": "The DFT code and BoltzTraP2 26.3.1"}, "notes": ["The layers lie in the bc plane.", "A carrier's mass is the harmonic mean over directions.", "The distance to the next band is the least at one k-point, among the states within 0.1 eV of the edge.", "A density-of-states mass gives the effective density of states at 300 K, and can lie under the conductivity mass where a band isn't parabolic.", "Values are capped at 50 mₑ. A heavier mass is only rough, and the interpolation's noise can make it far too light.", "Coordinates of k are in the reciprocal axes of the conventional cell.", "The remaining notes are on the crystal's structure and ground state.", "The gap in r²SCAN+rVV10 is typically 20 to 30% too narrow, by our tests."], "caution": "Some of these results are doubtful; see the notes after them.", "structure": {"cell": {"a": 24.252, "b": 9.835, "c": 7.176, "beta": 91.37}, "sites": [["Cd", "4c", 0.25, 0.25, 0], ["C", "8f", 0.0497, 0.1304, 0.3923], ["C", "8f", 0.0718, 0.3723, 0.3329], ["C", "8f", 0.0859, 0.2355, 0.3157], ["C", "8f", 0.1071, 0.4697, 0.2646], ["C", "8f", 0.1346, 0.2017, 0.2268], ["C", "8f", 0.1549, 0.4276, 0.1796], ["C", "8f", 0.2175, 0.0767, 0.6116], ["O", "4e", 0, 0.6389, 0.25], ["O", "8f", 0.0078, 0.1601, 0.4788], ["O", "8f", 0.0642, 0.0041, 0.3611], ["N", "8f", 0.1681, 0.2962, 0.1593], ["N", "8f", 0.2396, 0.0226, 0.0619], ["H", "8f", 0.0031, 0.2997, 0.6449], ["H", "8f", 0.0338, 0.4023, 0.3974], ["H", "8f", 0.0372, 0.0573, 0.923], ["H", "8f", 0.0969, 0.4235, 0.7742], ["H", "8f", 0.1469, 0.0966, 0.2103], ["H", "8f", 0.1837, 0.5, 0.1229], ["S", "8f", 0.1866, 0.2141, 0.6813]], "relaxed_in": "r²SCAN+rVV10", "starting_structure": "a measured one from the Crystallography Open Database"}, "values": {"electron_mass_mₑ": 15, "electron_masses_by_direction_mₑ": {"normal to the ab plane": 9.9, "along b": 19, "along a": 24}, "electron_mass_within_layers_mₑ": 13, "electron_density_of_states_mass_mₑ": 11, "effective_density_of_conduction_states_at_300_K_per_cm3": 8.5e+20, "conduction_bottom_at": "near k = (0.66, 0, −0.47)", "distance_to_the_next_conduction_band_eV": 0.0, "hole_mass_mₑ": 20, "hole_masses_by_direction_mₑ": {"along c": 12, "along b": 16, "along a": "over 50"}, "hole_mass_within_layers_mₑ": 13, "hole_density_of_states_mass_mₑ": 14, "effective_density_of_valence_states_at_300_K_per_cm3": 1.3e+21, "valence_top_at": "zone-boundary point k = (0.5, 0.5, −0.5)", "distance_to_the_next_valence_band_eV": 0.0}, "ground_state": {"method": "r²SCAN+rVV10", "program": "dft", "energy_above_hull_meV_per_atom": 228, "magnetic_order": "none"}, "notes_on_the_results": {"notes": ["Holes, whose edge lies at the zone-boundary point k = (0.5, 0.5, −0.5): 11.5 mₑ along c, 15.5 along b and 1100 along a, with a harmonic mean of 19.7. Within the layers the mass runs from 11.5 mₑ along c to 15.5 along b, with a harmonic mean of 13.2. Their density-of-states mass, with all bands and valleys, is 13.9 mₑ. Two bands meet at the edge, to within 5 meV.", "The remaining notes are on the crystal's structure and ground state.", "Its volume ends 6% smaller than in the measured structure from which it began. The calculation leaves out thermal and zero-point expansion."], "on_the_method": {"known_error": "We have no test on bands as narrow as its electrons' and holes', whose masses depend strongly on the functional, and whose real carriers often hop as small polarons."}}, "run_times": {"this_property": ["r²SCAN+rVV10 single point with band energies, 5 runs (76 atoms, 12 k-points): from 9 s (bands at 1 k-point) to 2.5 min (bands at 320 k-points) on 16 vCPUs (AMD EPYC), summing to 5.8 min.", "BoltzTraP2, band interpolation and Boltzmann transport (76 atoms, 11 bands, 136 irreducible k-points): 2 s on 4 vCPUs (AMD EPYC).", "Together these used 92 vCPU-minutes."]}}